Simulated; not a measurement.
{"series": "Ru adatoms on Cu(100), under strain", "what_changes": "the biaxial strain", "about": "These values are gathered from the members' own records, and the series may have further members that aren't given here. A pair of members is compared in the methods that have both. The methods disagree on it if two put it in opposite orders, each by more than any stated margin, and it's otherwise too close to tell if one is within that margin. Signs are counted likewise. A percentage is null where the mean size is within the margin. Agreement between methods doesn't show that they're right.", "quantities": [{"quantity": "barrier for hopping, in the easiest direction, in eV", "methods_and_checks": [{"for": ["3% of biaxial compression", "1.5% of biaxial compression", "1.5% of biaxial tension", "3% of biaxial tension"], "about": "Plane-wave PAW in the DFT code. Sites and paths were searched on a learned potential that was corrected to each member's first method, and were converged in every semilocal one, while any hybrid's values are single points. A barrier for hopping is the highest saddle on the lowest route that was found from the adatom's lowest site to a copy of it, less that site's energy. On flat faces, mostly of metals, r²SCAN+rVV10's barriers have a median error of 26% against 87 measurements, which misses our mark of 20%. No strained, capped, alloyed or partly covered metal was among them."}, {"for": ["no strain"], "about": "Plane-wave PAW in the DFT code. Sites and paths were searched on a learned potential that was corrected to each member's first method, and were converged in every semilocal one, while any hybrid's values are single points. A barrier for hopping is the highest saddle on the lowest route that was found from the adatom's lowest site to a copy of it, less that site's energy. On flat faces, mostly of metals, r²SCAN+rVV10's barriers have a median error of 26% against 87 measurements, which misses our mark of 20%."}], "members": [{"member": "3% of biaxial compression", "r²SCAN+rVV10": 0.661, "PBEsol": 0.833, "RPBE": 0.703}, {"member": "1.5% of biaxial compression", "r²SCAN+rVV10": 0.697, "PBEsol": 0.886, "RPBE": 0.739}, {"member": "no strain", "r²SCAN+rVV10": 0.73, "PBEsol": 0.93, "RPBE": 0.771}, {"member": "1.5% of biaxial tension", "r²SCAN+rVV10": 0.767, "PBEsol": 0.969, "RPBE": 0.802}, {"member": "3% of biaxial tension", "note": "Its own record lists a doubt, and the adatom is only metastable on the surface. A rearranged structure has an adsorption energy of -4.60 eV in r²SCAN+rVV10.", "r²SCAN+rVV10": 0.809, "PBEsol": 1.0, "RPBE": 0.837}], "agreement": {"margin": 0.02, "all methods": {"on_each_member's_sign": {"agree": 5, "disagree": 0}, "on_each_pair's_order": {"agree": 10, "disagree": 0}}, "PBEsol against r²SCAN+rVV10": {"on_each_member's_sign": {"agree": 5, "disagree": 0}, "on_each_pair's_order": {"agree": 10, "disagree": 0}, "mean_difference": 0.191, "mean_absolute_difference_as_percent_of_the_mean_size": 26.0, "mean_absolute_difference_in_changes_between_members_as_percent_of_their_mean_size": 19.4}, "RPBE against r²SCAN+rVV10": {"on_each_member's_sign": {"agree": 5, "disagree": 0}, "on_each_pair's_order": {"agree": 10, "disagree": 0}, "mean_difference": 0.0376, "mean_absolute_difference_as_percent_of_the_mean_size": 5.1, "mean_absolute_difference_in_changes_between_members_as_percent_of_their_mean_size": 9.6}}}, {"quantity": "adsorption energy, in eV", "methods_and_checks": ["Plane-wave PAW in the DFT code. Sites and paths were searched on a learned potential that was corrected to each member's first method, and were converged in every semilocal one, while any hybrid's values are single points. An adsorption energy is from the clean slab and the free atom, and is negative where the atom binds. Against 26 measured adsorption energies of metal atoms, nearly all on metals, r²SCAN+rVV10's median error is 26% (0.53 eV; always guessing the measured median gives 15%), and it binds too strongly in 21. That misses our mark of 10%."], "members": [{"member": "3% of biaxial compression", "r²SCAN+rVV10": -3.815, "PBEsol": -4.455, "RPBE": -3.165}, {"member": "1.5% of biaxial compression", "r²SCAN+rVV10": -3.835, "PBEsol": -4.492, "RPBE": -3.159}, {"member": "no strain", "r²SCAN+rVV10": -3.853, "PBEsol": -4.521, "RPBE": -3.184}, {"member": "1.5% of biaxial tension", "r²SCAN+rVV10": -3.909, "PBEsol": -4.582, "RPBE": -3.233}, {"member": "3% of biaxial tension", "note": "Its own record lists a doubt, and the adatom is only metastable on the surface. A rearranged structure has an adsorption energy of -4.60 eV in r²SCAN+rVV10.", "r²SCAN+rVV10": -3.951, "PBEsol": -4.642, "RPBE": -3.283}], "agreement": {"margin": 0.02, "all methods": {"on_each_member's_sign": {"agree": 5, "disagree": 0}, "on_each_pair's_order": {"agree": 7, "disagree": 0, "too_close_to_tell": 3}}, "PBEsol against r²SCAN+rVV10": {"on_each_member's_sign": {"agree": 5, "disagree": 0}, "on_each_pair's_order": {"agree": 8, "disagree": 0, "too_close_to_tell": 2}, "mean_difference": -0.666, "mean_absolute_difference_as_percent_of_the_mean_size": 17.2, "mean_absolute_difference_in_changes_between_members_as_percent_of_their_mean_size": 34.1}, "RPBE against r²SCAN+rVV10": {"on_each_member's_sign": {"agree": 5, "disagree": 0}, "on_each_pair's_order": {"agree": 7, "disagree": 0, "too_close_to_tell": 3}, "mean_difference": 0.668, "mean_absolute_difference_as_percent_of_the_mean_size": 17.2, "mean_absolute_difference_in_changes_between_members_as_percent_of_their_mean_size": 17.3}}}, {"quantity": "barrier for exchange with a surface atom, in eV", "methods_and_checks": [{"for": ["1.5% of biaxial compression", "1.5% of biaxial tension", "3% of biaxial tension"], "about": "Plane-wave PAW in the DFT code. Sites and paths were searched on a learned potential that was corrected to each member's first method, and were converged in every semilocal one, while any hybrid's values are single points. In an exchange the adatom takes a surface atom's place, and that atom becomes the adatom. On flat faces, mostly of metals, r²SCAN+rVV10's barriers have a median error of 26% against 87 measurements, which misses our mark of 20%. No strained, capped, alloyed or partly covered metal was among them."}, {"for": ["no strain"], "about": "Plane-wave PAW in the DFT code. Sites and paths were searched on a learned potential that was corrected to each member's first method, and were converged in every semilocal one, while any hybrid's values are single points. In an exchange the adatom takes a surface atom's place, and that atom becomes the adatom. On flat faces, mostly of metals, r²SCAN+rVV10's barriers have a median error of 26% against 87 measurements, which misses our mark of 20%."}], "members": [{"member": "1.5% of biaxial compression", "r²SCAN+rVV10": 0.949, "PBEsol": 0.87, "RPBE": 0.741}, {"member": "no strain", "r²SCAN+rVV10": 0.776, "PBEsol": 0.704, "RPBE": 0.603}, {"member": "1.5% of biaxial tension", "r²SCAN+rVV10": 0.618, "PBEsol": 0.544, "RPBE": 0.476}, {"member": "3% of biaxial tension", "note": "Its own record lists a doubt, and the adatom is only metastable on the surface. A rearranged structure has an adsorption energy of -4.60 eV in r²SCAN+rVV10.", "r²SCAN+rVV10": 0.481, "PBEsol": 0.409, "RPBE": 0.364}], "agreement": {"margin": 0.02, "all methods": {"on_each_member's_sign": {"agree": 4, "disagree": 0}, "on_each_pair's_order": {"agree": 6, "disagree": 0}}, "PBEsol against r²SCAN+rVV10": {"on_each_member's_sign": {"agree": 4, "disagree": 0}, "on_each_pair's_order": {"agree": 6, "disagree": 0}, "mean_difference": -0.0742, "mean_absolute_difference_as_percent_of_the_mean_size": 10.5, "mean_absolute_difference_in_changes_between_members_as_percent_of_their_mean_size": 1.5}, "RPBE against r²SCAN+rVV10": {"on_each_member's_sign": {"agree": 4, "disagree": 0}, "on_each_pair's_order": {"agree": 6, "disagree": 0}, "mean_difference": -0.16, "mean_absolute_difference_as_percent_of_the_mean_size": 22.7, "mean_absolute_difference_in_changes_between_members_as_percent_of_their_mean_size": 19.5}}}]}